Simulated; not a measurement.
{"formula": "NbV2Al", "space_group": "P4/mmm", "property": "band gap", "method": {"name": "HSE06, without phonons or spin–orbit coupling", "program": "dft", "known_error": "In our tests HSE06 closed several narrow gaps, of up to 0.3 eV, and an optical one of 0.75 eV. A zero can also be false where the real crystal has a lower symmetry."}, "notes": ["The remaining notes are on the crystal's structure and ground state.", "r²SCAN can give a metal moments that are too large, or that the real one lacks, and can choose the wrong order.", "r²SCAN's large moments on V made several metals' volumes over 5% too large in our tests."], "structure": {"cell": {"a": 3.208, "c": 6.088}, "sites": [["Nb", "1a", 0, 0, 0], ["V", "2h", 0.5, 0.5, 0.2446], ["Al", "1b", 0, 0, 0.5]], "relaxed_in": "r²SCAN", "starting_structure": "a calculated one from the Alexandria database"}, "values": {"band_gap_eV": 0.0}, "ground_state": {"method": "r²SCAN", "program": "dft", "energy_above_hull_meV_per_atom": 136, "band_gap_eV": 0.0, "magnetic_order": "antiferromagnetic"}, "notes_on_the_results": {"notes": ["The remaining notes are on the crystal's structure and ground state.", "The crystal lies 136 meV per atom above another structure of this formula, one built by analogy with a form of Mn₂NbAl, in space group Fm-3m."]}, "run_times": {"this_property": ["HSE06 single point with band energies (8 atoms, 108 k-points, bands at 6 k-points, spin-polarised): 35 s on 16 vCPUs (Intel Xeon).", "HSE06 single point (8 atoms, 108 k-points, spin-polarised): 25 s on 16 vCPUs (Intel Xeon).", "Together these used 16 vCPU-minutes."]}}